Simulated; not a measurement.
{"material": "amorphous SiO₂/largely crystalline HfO₂ with an oxide layer of 50% Ca and 50% La", "family": "dipole layers between amorphous silica and largely crystalline hafnia", "design": {"dopant": "Ca", "codopant": "La", "share": 50}, "added_cations_1e14_per_cm2": {"Ca": 3.63, "La": 3.63}, "method": "Learned potentials made this structure. NEP89 quenched the two films, and PET-MAD relaxed them, and then, with every mass set to 25 u, melted the middle of the stack at 5000 K, held it at 3200 K for 4.5 ps, cooled it to 1400 K in 9 ps and then to 100 K, and relaxed it. r²SCAN at 500 eV (PAW, Γ point, dipole correction) then relaxed it for up to 12 steps, towards 0.12 eV/Å. Atoms tagged 0 stayed where the potentials put them, and those tagged 2 moved as one body. The undoped stacks' and crystalline oxides' values were calculated beforehand in the DFT code, with the same PAW files. A threshold shift is the vacuum step of a blank, which is the same stack with a layer of HfO₂, less this stack's.", "check_against_measurements": "This method missed its check: for six elements, differences between mean shifts were 0.32 V off, where 0.25 was allowed and predicting no change gives 0.44. That supports a large change's direction, and not its size. The other quantities are unchecked. No measured shift was compared for Ca.", "limits": "There is no silicon channel, gate metal or fixed charge, and the layer was put at the interface by hand. The potentials have no explicit long-range electrostatics. PET-MAD's energies favour large dipoles more than r²SCAN's do, so it probably exaggerates differences between layers. The slab's free faces can set its gap. The melt's height is fixed by an assumed volume for each oxide, which the added thickness mostly repeats.", "note": "This is one small glass. Its step scatters from glass to glass by 0.6 to 1.2 V, depending on the layer, so only the mean of many is a prediction. A state's shares are as the DFT code divides it among the atoms, and another division would give other shares.", "zero_of_the_shifts": "The blank only adds HfO₂ to HfO₂, which should shift nothing, yet its vacuum step lies 0.26 ± 0.05 V from that of the stack with no layer, for an unknown cause. So the zero of these shifts is unsure by about that much, and those from the blank were mostly more negative than the measured ones.", "threshold_shift_of_all_cells_V": {"mean": -0.722, "standard_error": 0.076, "cells": 127, "mean_from_the_stack_with_no_layer": -0.454}, "r2SCAN": {"vacuum_step_hafnia_less_silica_eV": -1.088, "slab_gap_eV": 4.434, "highest_filled_state_shares": {"Si": 0.0, "O": 0.95, "Hf": 0.04, "La": 0.0, "Ca": 0.0}, "lowest_empty_state_shares": {"Si": 0.0, "O": 0.4, "Hf": 0.6, "La": 0.0, "Ca": 0.0}, "threshold_shift_V": 0.237, "largest_force_left_eV_per_angstrom": 0.109, "dopants": {"Ca": {"effective_coordination_number": 5.29, "oxygen_bond_angstrom": 2.359, "share_of_its_oxygens_on_Si": 0.58, "share_of_its_oxygens_on_Hf": 0.47}, "La": {"effective_coordination_number": 5.28, "oxygen_bond_angstrom": 2.42, "share_of_its_oxygens_on_Si": 0.68, "share_of_its_oxygens_on_Hf": 0.47}}, "Si_O_Si_bridges": 39, "oxygens_on_one_Si": 18, "O_O_bonds": 0}, "structure_from_the_learned_potentials": {"cell_angstrom": [10.5, 10.5, 29.0], "elements": "Si O Si O O O O O O Si O O O O Si Si O Si O Si O O O O Si O Si Si O O Si O O Si Si Si O O O Si O Si O O O Si Si Si Si O O O O O O O O O O O Si Si O O Si O O Si O O O O O O O Hf Hf O O Hf O O O Hf O O Hf O Hf O O Hf O Hf O O Hf Hf O O Hf O O Hf O O O O Hf Hf Hf O O O O O Hf O Hf O O O O O O O O Hf Hf O O O Hf Hf Hf O O O O O O Hf Hf O La O O O O O O O O O Ca Ca Ca La La La Ca O", "tags": "000101000011010100011110011110011111011001010010000110010001110111100011112121111121212121212111112212112121222211122122222112111221221212221222111111111111111111", "positions_angstrom": [[9.522, 5.212, 6.38], [1.116, 10.161, 7.59], [8.882, 2.516, 6.373], [0.266, 8.904, 14.128], [2.77, 6.05, 5.548], [4.846, 3.736, 19.187], [8.828, 3.955, 5.596], [6.67, 3.954, 8.946], [2.35, 8.626, 5.665], [1.227, 9.735, 6.001], [0.589, 4.799, 12.005], [8.253, 7.314, 9.996], [7.623, 1.512, 6.106], [4.414, 8.11, 10.199], [9.323, 7.994, 6.32], [3.434, 4.461, 9.108], [2.025, 3.406, 5.285], [4.542, 7.228, 8.831], [2.175, 1.933, 7.336], [4.401, 8.623, 17.061], [6.524, 2.516, 10.924], [8.719, 1.002, 10.643], [3.466, 1.208, 14.85], [5.944, 7.46, 8.012], [6.15, 8.318, 6.632], [2.357, 9.308, 11.394], [9.335, 8.23, 13.775], [9.685, 7.736, 9.438], [2.633, 0.81, 9.773], [8.635, 5.38, 7.748], [1.447, 2.0, 5.878], [4.23, 8.067, 12.782], [4.52, 3.033, 13.43], [4.466, 7.35, 14.257], [7.598, 3.727, 11.468], [2.534, 0.425, 11.39], [1.71, 0.561, 5.158], [4.266, 3.121, 9.507], [6.074, 7.309, 14.276], [3.375, 7.465, 6.116], [9.518, 6.581, 5.537], [4.499, 1.402, 13.586], [7.717, 8.217, 6.212], [4.427, 5.714, 9.385], [3.365, 7.484, 7.741], [2.111, 4.739, 6.261], [1.276, 5.723, 10.896], [8.258, 4.146, 8.723], [6.875, 0.624, 7.272], [3.033, 4.495, 7.557], [9.944, 7.774, 7.826], [9.19, 6.821, 13.017], [8.594, 3.132, 12.593], [5.924, 9.937, 6.724], [8.842, 2.826, 7.971], [9.916, 9.319, 9.804], [4.935, 7.755, 5.661], [0.576, 4.932, 6.76], [10.242, 9.147, 5.631], [0.337, 6.721, 10.027], [9.271, 0.246, 9.363], [5.823, 2.676, 9.428], [5.98, 1.523, 8.265], [0.155, 1.259, 9.101], [3.317, 8.029, 11.45], [8.758, 4.104, 10.261], [3.99, 8.415, 15.447], [1.67, 0.915, 8.488], [10.326, 1.927, 6.001], [8.086, 10.448, 8.117], [2.043, 4.583, 9.942], [2.483, 6.667, 11.449], [8.298, 8.749, 19.424], [7.976, 10.314, 17.092], [1.399, 4.687, 23.838], [4.891, 5.293, 17.873], [8.405, 6.132, 22.308], [10.266, 1.28, 17.949], [8.591, 6.279, 20.197], [10.066, 7.782, 19.773], [6.853, 1.94, 17.884], [1.229, 1.211, 20.147], [6.648, 2.296, 21.832], [6.937, 10.34, 18.909], [1.393, 2.243, 23.775], [5.724, 8.901, 19.459], [3.148, 3.539, 23.414], [4.376, 4.004, 16.386], [6.649, 3.546, 23.418], [5.322, 9.975, 17.076], [4.902, 9.937, 23.834], [1.553, 0.061, 18.355], [10.146, 7.539, 21.817], [2.941, 7.368, 19.631], [8.28, 0.993, 20.132], [5.3, 7.3, 17.362], [8.707, 1.72, 16.763], [0.164, 7.854, 16.191], [6.652, 10.266, 22.021], [8.405, 9.944, 23.832], [6.45, 2.727, 19.748], [3.152, 5.01, 22.022], [3.07, 5.892, 18.316], [6.724, 7.242, 19.656], [10.149, 10.265, 22.01], [10.014, 6.867, 17.927], [3.147, 2.289, 21.826], [1.198, 8.929, 19.586], [4.903, 0.88, 22.312], [10.152, 8.793, 23.4], [1.4, 0.877, 22.299], [10.141, 2.293, 21.82], [2.802, 1.473, 17.967], [3.14, 8.802, 18.068], [8.941, 3.802, 16.756], [8.401, 2.251, 23.784], [4.903, 6.128, 22.311], [8.844, 7.933, 15.378], [3.154, 8.791, 23.404], [6.663, 7.544, 21.826], [3.156, 7.537, 21.822], [3.154, 10.262, 22.014], [4.896, 4.689, 23.842], [8.18, 9.227, 13.189], [1.294, 6.436, 20.242], [1.402, 7.496, 23.77], [4.86, 6.431, 20.14], [3.359, 4.037, 14.663], [9.975, 2.253, 19.76], [8.412, 7.5, 23.783], [6.652, 5.017, 22.029], [5.456, 1.02, 19.992], [8.4, 0.884, 22.306], [1.402, 6.123, 22.304], [9.054, 4.951, 18.395], [4.895, 2.246, 23.788], [8.32, 3.553, 19.678], [4.908, 7.497, 23.78], [8.402, 4.694, 23.839], [10.151, 5.01, 22.018], [6.956, 5.584, 18.339], [6.658, 8.794, 23.41], [10.148, 3.54, 23.41], [1.403, 9.937, 23.825], [10.114, 4.73, 14.178], [5.944, 0.753, 13.962], [0.261, 3.931, 19.064], [6.791, 5.016, 11.89], [3.928, 0.76, 12.17], [9.277, 1.338, 14.932], [1.509, 3.355, 14.609], [0.974, 9.699, 16.609], [1.311, 1.128, 12.162], [0.783, 6.27, 15.35], [7.889, 0.976, 12.716], [10.466, 2.658, 11.049], [2.628, 3.173, 19.561], [1.095, 0.723, 14.615], [6.844, 9.323, 15.297], [7.048, 7.194, 11.871], [4.657, 1.676, 16.895], [3.685, 5.951, 14.306]]}, "structure_after_r2SCAN": {"cell_angstrom": [10.5, 10.5, 29.0], "elements": "Si O Si O O O O O O Si O O O O Si Si O Si O Si O O O O Si O Si Si O O Si O O Si Si Si O O O Si O Si O O O Si Si Si Si O O O O O O O O O O O Si Si O O Si O O Si O O O O O O O Hf Hf O O Hf O O O Hf O O Hf O Hf O O Hf O Hf O O Hf Hf O O Hf O O Hf O O O O Hf Hf Hf O O O O O Hf O Hf O O O O O O O O Hf Hf O O O Hf Hf Hf O O O O O O Hf Hf O La O O O O O O O O O Ca Ca Ca La La La Ca O", "tags": "000101000011010100011110011110011111011001010010000110010001110111100011112121111121212121212111112212112121222211122122222112111221221212221222111111111111111111", "positions_angstrom": [[9.522, 5.212, 6.38], [1.116, 10.161, 7.59], [8.882, 2.516, 6.373], [0.138, 8.88, 13.935], [2.77, 6.05, 5.548], [4.583, 3.675, 18.963], [8.828, 3.955, 5.596], [6.67, 3.954, 8.946], [2.35, 8.626, 5.665], [1.227, 9.735, 6.001], [0.574, 4.781, 11.975], [8.211, 7.323, 9.933], [7.623, 1.512, 6.106], [4.41, 8.118, 10.188], [9.323, 7.994, 6.32], [3.424, 4.463, 9.108], [2.025, 3.406, 5.285], [4.542, 7.228, 8.831], [2.175, 1.933, 7.336], [4.28, 8.595, 16.988], [6.511, 2.495, 10.909], [8.714, 1.016, 10.62], [3.358, 1.188, 14.68], [5.944, 7.46, 8.012], [6.15, 8.318, 6.632], [2.305, 9.287, 11.321], [9.213, 8.203, 13.606], [9.664, 7.738, 9.433], [2.678, 0.783, 9.72], [8.635, 5.38, 7.748], [1.447, 2.0, 5.878], [4.172, 8.079, 12.75], [4.382, 3.028, 13.255], [4.381, 7.272, 14.181], [7.565, 3.725, 11.44], [2.539, 0.395, 11.32], [1.71, 0.561, 5.158], [4.258, 3.126, 9.501], [5.984, 7.192, 14.22], [3.375, 7.465, 6.116], [9.518, 6.581, 5.537], [4.43, 1.406, 13.462], [7.717, 8.217, 6.212], [4.422, 5.716, 9.381], [3.365, 7.484, 7.741], [2.111, 4.739, 6.261], [1.247, 5.714, 10.87], [8.258, 4.146, 8.723], [6.875, 0.624, 7.272], [3.033, 4.495, 7.557], [9.944, 7.774, 7.826], [9.065, 6.781, 12.874], [8.554, 3.132, 12.568], [5.924, 9.937, 6.724], [8.842, 2.826, 7.971], [9.906, 9.316, 9.807], [4.935, 7.755, 5.661], [0.576, 4.932, 6.76], [10.242, 9.147, 5.631], [0.3, 6.71, 10.015], [9.273, 0.243, 9.357], [5.813, 2.677, 9.419], [5.98, 1.523, 8.265], [0.166, 1.256, 9.11], [3.277, 8.024, 11.412], [8.748, 4.098, 10.258], [3.906, 8.314, 15.384], [1.67, 0.915, 8.488], [10.326, 1.927, 6.001], [8.086, 10.448, 8.117], [2.019, 4.58, 9.914], [2.47, 6.651, 11.398], [8.023, 8.686, 19.157], [7.778, 10.286, 16.91], [1.135, 4.632, 23.586], [4.663, 5.219, 17.678], [8.14, 6.077, 22.056], [10.059, 1.227, 17.705], [8.319, 6.227, 19.936], [9.788, 7.73, 19.524], [6.637, 1.928, 17.66], [0.993, 1.159, 19.917], [6.383, 2.242, 21.58], [6.666, 10.297, 18.713], [1.128, 2.189, 23.523], [5.452, 8.889, 19.345], [2.883, 3.484, 23.162], [4.176, 3.94, 16.189], [6.385, 3.491, 23.166], [5.172, 9.956, 16.953], [4.638, 9.883, 23.582], [1.356, 0.025, 18.154], [9.882, 7.484, 21.565], [2.677, 7.305, 19.401], [8.031, 0.951, 19.894], [5.208, 7.294, 17.356], [8.494, 1.67, 16.538], [0.033, 7.826, 16.022], [6.388, 10.211, 21.769], [8.14, 9.889, 23.58], [6.227, 2.71, 19.508], [2.888, 4.955, 21.77], [2.841, 5.897, 18.018], [6.436, 7.202, 19.37], [9.884, 10.21, 21.759], [9.774, 6.804, 17.692], [2.882, 2.234, 21.574], [0.925, 8.862, 19.327], [4.638, 0.826, 22.06], [9.888, 8.738, 23.148], [1.135, 0.823, 22.048], [9.876, 2.238, 21.569], [2.575, 1.447, 17.734], [2.973, 8.792, 17.923], [8.742, 3.759, 16.513], [8.136, 2.196, 23.532], [4.638, 6.074, 22.059], [8.715, 7.911, 15.204], [2.889, 8.737, 23.152], [6.398, 7.49, 21.574], [2.891, 7.483, 21.57], [2.89, 10.207, 21.762], [4.632, 4.635, 23.59], [8.029, 9.175, 13.017], [1.035, 6.368, 19.987], [1.137, 7.441, 23.518], [4.6, 6.34, 19.898], [3.178, 3.993, 14.476], [9.734, 2.192, 19.519], [8.147, 7.446, 23.531], [6.387, 4.962, 21.777], [5.21, 1.01, 19.736], [8.136, 0.83, 22.054], [1.137, 6.069, 22.052], [8.82, 4.893, 18.173], [4.63, 2.192, 23.536], [8.111, 3.503, 19.473], [4.643, 7.442, 23.529], [8.137, 4.64, 23.587], [9.886, 4.956, 21.766], [6.718, 5.435, 18.099], [6.393, 8.739, 23.158], [9.883, 3.486, 23.158], [1.138, 9.883, 23.573], [9.943, 4.715, 14.093], [5.874, 0.798, 13.899], [0.03, 3.862, 18.821], [6.73, 5.001, 11.829], [3.958, 0.693, 12.052], [9.099, 1.235, 14.743], [1.33, 3.284, 14.505], [0.848, 9.664, 16.402], [1.331, 1.126, 12.078], [0.679, 6.258, 15.202], [7.822, 0.966, 12.653], [10.464, 2.662, 11.041], [2.363, 3.139, 19.315], [0.977, 0.708, 14.49], [6.706, 9.292, 15.14], [6.926, 7.194, 11.761], [4.472, 1.654, 16.726], [3.55, 5.908, 14.164]]}, "run_times": ["melt and quench of 2 cells with the learned potential PET-MAD, 64 runs (162 atoms): 2,109 to 5,651 s each on 4 vCPUs (AMD EPYC, Intel Xeon).", "r²SCAN relaxation, 128 runs (162 atoms): 99 to 1,797 s each on 16 vCPUs (AMD EPYC, Intel Xeon).", "HSE06 single point, 4 runs (162 atoms): 420 to 709 s each on 16 vCPUs (AMD EPYC)."]}